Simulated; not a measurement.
{"formula": "BaPdPt2In4", "space_group": "R-3m", "property": "optical response and colour of a metal", "method": {"name": "r²SCAN", "program": "dft", "known_error": "In our tests on 21 metals, its reflectance near 633 nm missed the measured one by 4 percentage points in the median, but by 19 to 28 in copper, TiN and AuAl₂, and in an earlier test by 38 in VN."}, "notes": ["The spectrum is that of independent particles, without local fields or spin–orbit coupling. The free electrons' damping isn't calculated, but taken as 0.1 eV. The transitions between bands are smeared by 0.1 eV, and their lifetimes, which would smooth peaks and dips, are left out.", "A reflectance is a flat surface's at normal incidence, and the colour is that of its mirror reflection in daylight. They and ε are means over polarisations. The film is free-standing and has that mean ε, and the sunlight is AM1.5G. The sphere is far smaller than the wavelength, and a value for a range is a mean over photon energy. The dip is the lowest clear local minimum from 390 to 750 nm, and its place is only rough.", "The lowest plasmon is taken as the first energy at which ε₁ rises through zero with an ε₂ under 2, or under 5 if that zero is sharp. The strongest peak of energy loss can lie far higher. Over 8 eV ε₁ often grazes zero, so the plasmon can be many eV wide, and another zero could have counted. Its energy hasn't been tested against measurement."], "structure": {"cell": {"a": 4.585, "c": 30.84}, "sites": [["Ba", "3a", 0, 0, 0], ["Pd", "3b", 0, 0, 0.5], ["Pt", "6c", 0, 0, 0.2274], ["In", "6c", 0, 0, 0.1345], ["In", "6c", 0, 0, 0.4083]], "relaxed_in": "r²SCAN", "starting_structure": "a calculated one from the Alexandria database"}, "values": {"unscreened_plasma_energy_of_free_electrons_eV": 4.71, "least_unscreened_plasma_energy_over_polarisations_eV": 2.27, "polarisation_of_plasmon_and_onset": "across c", "lowest_plasmon_eV": 11.19, "interband_onset_eV": null, "reflectance_percent": {"450 nm": 35, "550 nm": 56, "633 nm": 68, "650 nm": 69}, "permittivity_at_633_nm": {"ε1": -9.1, "ε2": 11}, "dip_in_reflectance": {"wavelength_nm": 460, "reflectance_percent": 35}, "interband_ε2": {"0.5 eV": 51, "0.75 eV": 52, "1 eV": 30, "1.25 eV": 25, "1.5 eV": 19, "2 eV": 9.9, "3 eV": 8.4, "5 eV": 5.5}, "plasmonic_quality_−ε1/ε2_at_633_nm": 0.85, "colour_CIELAB": {"L*": 79, "a*": 7, "b*": 22, "C*": 23}, "sunlight_absorbed_by_an_opaque_piece_percent": 37, "daylight_through_a_10_nm_film_percent": 46, "width_of_hyperbolic_range_eV": 0.0, "absorption_of_a_small_sphere_in_water_um2_per_um3": {"400 to 700 nm": 27, "700 to 1350 nm": 4.0}, "mean_interband_ε2_from_800_to_2500_nm": 36}, "ground_state": {"method": "r²SCAN", "program": "dft", "energy_above_hull_meV_per_atom": 75, "magnetic_order": "none"}, "notes_on_the_results": {"notes": ["The free electrons' plasma energy is 4.71 eV (5.5 across c and 2.3 along c). The plasmon is given for light polarised across c, where the crystal conducts best. That polarisation's ε₁ first rises through zero at 2.56 eV, but with an ε₂ of 6.7 that is too damped to count as a plasmon. The lowest zero that is sharp, or has little loss, is the plasmon at 11.19 eV.", "Up to 8 eV, the mean ε₂ of the transitions between bands has local peaks of 59 at 0.6 eV, 9.3 at 3.5 eV and 5.6 at 6.7 eV. For light polarised across c, the ε₂ of the transitions between bands is already over 1 at 0.3 eV, the lowest energy that is looked at, so no onset is given. A clear window, in which it stays under 1 just above the plasmon, is looked for only where the plasmon lies under 5 eV.", "At 633 nm, depending on the polarisation, it reflects 71% across c and 62% along c, a contrast of 8 points by the unrounded values.", "Between 0.5 and 5 eV, a small sphere of it in water absorbs with its most prominent peak at 2.31 eV, where its cross-section for each volume is 41 μm² per μm³ and ε is −3.1 + 5.3i for the polarisation that absorbs most. By 5 eV that cross-section has risen further, to 84. The sphere's plasmon needs ε₁ near −3.5 and a small ε₂.", "From 3.17 eV to 4.51 eV, ε₁ is negative for one polarisation and positive for another, and that is the widest of several such stretches. But to count as hyperbolic it has to be larger in size than ε₂ in both, and no such range is 0.05 eV wide. Within that stretch it comes nearest at 3.84 eV, where ε is −1.7 + 8.9i across c and 1.8 + 9.3i along c."]}, "run_times": {"this_property": ["r²SCAN single point with independent-particle optics (8 atoms, 392 k-points, 133 bands, k·p interpolation between the k-points): 1.7 min on 4 vCPUs (AMD EPYC)."]}}